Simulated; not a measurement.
{"formula": "HfZrFe2", "space_group": "Fm-3m", "property": "optical response and colour of a metal", "method": {"name": "r²SCAN", "program": "dft", "known_error": "In our tests on 21 metals, its reflectance near 633 nm missed the measured one by 4 percentage points in the median, but by 19 to 28 in copper, TiN and AuAl₂, and in an earlier test by 38 in VN."}, "notes": ["The spectrum is that of independent particles, without local fields or spin–orbit coupling. The free electrons' damping isn't calculated, but taken as 0.1 eV. The transitions between bands are smeared by 0.1 eV, and their lifetimes, which would smooth peaks and dips, are left out.", "A reflectance is a flat surface's at normal incidence, and the colour is that of its mirror reflection in daylight. They and ε are means over polarisations. The film is free-standing and has that mean ε, and the sunlight is AM1.5G. The sphere is far smaller than the wavelength, and a value for a range is a mean over photon energy. The dip is the lowest clear local minimum from 390 to 750 nm, and its place is only rough.", "These are the figures of the magnetic order that is given, and can change much with that order. The plasma energy and colour can be far off if the moments are false. Its magnetic order, with its orbitals, has less symmetry than the structure, and so adds to any difference between polarisations. Domains, or warmth, would average that part out.", "The lowest plasmon is taken as the first energy at which ε₁ rises through zero with an ε₂ under 2, or under 5 if that zero is sharp. The strongest peak of energy loss can lie far higher. Over 8 eV ε₁ often grazes zero, so the plasmon can be many eV wide, and another zero could have counted. Its energy hasn't been tested against measurement.", "The remaining notes are on the crystal's structure and ground state.", "r²SCAN puts the magnetic metals Cr, Fe and Co too low in energy beside many of their compounds, so one that has been made can seem unstable, most of all where that element is among its competing phases.", "r²SCAN can give a metal moments that are too large, or that the real one lacks, and can choose the wrong order."], "caution": "The crystal's structure or ground state is in some doubt; see the notes after the results.", "structure": {"cell": {"a": 6.319}, "sites": [["Hf", "4a", 0, 0, 0], ["Zr", "4b", 0.5, 0.5, 0.5], ["Fe", "8c", 0.25, 0.25, 0.25]], "relaxed_in": "r²SCAN", "starting_structure": "a calculated one from the Materials Project"}, "values": {"unscreened_plasma_energy_of_free_electrons_eV": 3.94, "polarisation_of_plasmon_and_onset": "in the direction in which the crystal conducts best", "lowest_plasmon_eV": 11.7, "interband_onset_eV": null, "reflectance_percent": {"450 nm": 50, "550 nm": 51, "633 nm": 53, "650 nm": 54}, "permittivity_at_633_nm": {"ε1": 4.1, "ε2": 23}, "dip_in_reflectance": {"wavelength_nm": 450, "reflectance_percent": 50}, "interband_ε2": {"0.5 eV": 33, "0.75 eV": 39, "1 eV": 39, "1.25 eV": 33, "1.5 eV": 27, "2 eV": 22, "3 eV": 22, "5 eV": 11}, "colour_CIELAB": {"L*": 77, "a*": 1, "b*": 1, "C*": 2}, "sunlight_absorbed_by_an_opaque_piece_percent": 44, "daylight_through_a_10_nm_film_percent": 21, "width_of_hyperbolic_range_eV": null, "absorption_of_a_small_sphere_in_water_um2_per_um3": {"400 to 700 nm": 11, "700 to 1350 nm": 4.4}, "mean_interband_ε2_from_800_to_2500_nm": 35}, "ground_state": {"method": "r²SCAN", "program": "dft", "energy_above_hull_meV_per_atom": 117, "magnetic_order": "antiferromagnetic"}, "notes_on_the_results": {"notes": ["The free electrons' plasma energy is 3.94 eV (4.2 along a, 4.2 along b and 3.4 along c). The plasmon is given for light polarised in the direction in which the crystal conducts best. That polarisation's ε₁ first rises through zero at 0.64 eV, but with an ε₂ of 45 that is too damped to count as a plasmon. The lowest zero that is sharp, or has little loss, is the plasmon at 11.70 eV.", "Up to 8 eV, the mean ε₂ of the transitions between bands has a local peak of 40 at 0.9 eV. For light polarised in the direction in which the crystal conducts best, the ε₂ of the transitions between bands is already over 1 at 0.3 eV, the lowest energy that is looked at, so no onset is given. A clear window, in which it stays under 1 just above the plasmon, is looked for only where the plasmon lies under 5 eV.", "At 633 nm, depending on the polarisation, the reflectance runs from 52 to 54%, a contrast of 2 points.", "The absorption of a small sphere of it in water has no strong, clear peak between 0.5 and 5 eV, but rises to 46 μm² per μm³ by 5 eV. The sphere's plasmon needs ε₁ near −3.5 and a small ε₂.", "From 0.43 eV to 0.64 eV, ε₁ is negative for one polarisation and positive for another, and that is the widest of several such stretches. But to count as hyperbolic it has to be larger in size than ε₂ in both, and no such range is 0.05 eV wide. Within that stretch it comes nearest at 0.50 eV, where ε is −16 + 48i along a and 14 + 38i along c.", "The order of its spins splits polarisations that the structure makes alike, so its contrast between polarisations and any hyperbolic range may owe something to that order, and aren't given as values.", "The remaining notes are on the crystal's structure and ground state.", "In its magnetic order, a distortion strains the crystal by up to 1.0%, which is averaged out in the structure that is given."]}, "run_times": {"this_property": ["r²SCAN single point with independent-particle optics (8 atoms, 720 k-points, 180-point k-mesh for the optics, 151 bands, k·p interpolation between the k-points, spin-polarised): 3.2 min on 4 vCPUs (AMD EPYC)."]}}